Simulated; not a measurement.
{"formula": "C7H14O6P2", "space_group": "C2/c", "property": "band gap", "method": {"name": "HSE06, without phonons or spin–orbit coupling, but for the values that name the coupling", "program": "dft", "known_error": "In our tests on crystals of molecules or rare-gas atoms, HSE06's gap was 2 to 4.6 eV narrower than our G₀W₀'s and 3.8 narrower than one measured band gap, though 0.3 above one edge of absorption."}, "notes": ["HSE06's band edges were sought on its k-mesh, at points where the ground state's bands lie at or near their edges, and where its own levels pointed to a narrower gap. So a place that symmetry doesn't fix is usually taken from those bands, and is only rough.", "Coordinates of k are in the reciprocal axes of the conventional cell."], "values": {"band_gap_eV": 7.49, "gap_type": "indirect, but nearly direct", "valence_top_at": "near k = (0, 0.26, 0.08)", "conduction_bottom_at": "Γ", "least_direct_gap_eV": 7.5, "least_direct_gap_at": "Γ", "band_gap_with_spin_orbit_eV": 7.49}, "structure": {"cell": {"a": 15.922, "b": 5.515, "c": 11.987, "beta": 95.11}, "sites": [["C", "4e", 0, 0.1615, 0.25], ["C", "8f", 0.0271, 0.3165, 0.3528], ["C", "8f", 0.0731, -0.0017, 0.2233], ["C", "8f", 0.205, 0.4568, 0.6042], ["H", "8f", 0.0497, 0.1991, 0.4228], ["H", "8f", 0.0531, 0.123, 0.6539], ["H", "8f", 0.0762, 0.4463, 0.3367], ["H", "8f", 0.0964, 0.1073, 0.7965], ["H", "8f", 0.186, 0.3064, 0.5482], ["H", "8f", 0.2128, 0.3905, 0.6901], ["H", "8f", 0.2355, 0.0317, 0.9191], ["P", "8f", 0.1256, 0.3181, 0.0884], ["O", "8f", 0.0431, 0.4607, 0.1163], ["O", "8f", 0.1172, 0.1869, 0.9804], ["O", "8f", 0.1442, 0.1436, 0.194]], "relaxed_in": "r²SCAN+rVV10", "starting_structure": "a measured one from the Crystallography Open Database"}, "ground_state": {"method": "r²SCAN+rVV10", "program": "dft", "energy_above_hull_meV_per_atom": 144, "band_gap_eV": 6.22, "magnetic_order": "none"}, "notes_on_the_results": {"notes": ["At their nearest, the two edges' k-points lie 0.30 Å⁻¹ apart.", "Spin–orbit coupling doesn't change the gap in r²SCAN on this structure, and so is taken not to change HSE06's."]}, "run_times": {"this_property": ["HSE06 single point with band energies (58 atoms, 12 k-points, bands at 4 k-points): 15 s on 16 vCPUs (AMD EPYC).", "r²SCAN single point, 2 runs (58 atoms): 3 s (16 k-points) and 20 s (80 k-points) on 16 vCPUs.", "r²SCAN single point with band energies, 2 runs (58 atoms, 16 k-points): 20 s (bands at 57 k-points) and 20 s (bands at 14 k-points) on 16 vCPUs (Intel Xeon).", "r²SCAN+SOC single point with band energies (58 atoms, 16 k-points, with a search for the band edges over many further k-points): 27 s on 16 vCPUs (Intel Xeon).", "Together these used 28 vCPU-minutes.", "Of these, the runs added for a study of the band edges with spin–orbit coupling (methods run: r²SCAN, r²SCAN+SOC) used 24 vCPU-minutes.", "A calculation may also rest on runs that weren't added for it."]}}